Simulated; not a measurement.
{"formula": "PbTe", "space_group": "Pm-3m", "property": "optical response and colour of a metal", "method": {"name": "r²SCAN+rVV10", "program": "dft", "known_error": "In our tests on 21 metals, its reflectance near 633 nm missed the measured one by 4 percentage points in the median, but by 19 to 28 in copper, TiN and AuAl₂, and in an earlier test by 38 in VN."}, "notes": ["The spectrum is that of independent particles, without local fields or spin–orbit coupling. The free electrons' damping isn't calculated, but taken as 0.1 eV. The transitions between bands are smeared by 0.1 eV, and their lifetimes, which would smooth peaks and dips, are left out.", "A reflectance is a flat surface's at normal incidence, and the colour is that of its mirror reflection in daylight. They and ε are means over polarisations. The film is free-standing and has that mean ε, and the sunlight is AM1.5G. The sphere is far smaller than the wavelength, and a value for a range is a mean over photon energy. The dip is the lowest clear local minimum from 390 to 750 nm, and its place is only rough.", "The lowest plasmon is taken as the first energy at which ε₁ rises through zero with an ε₂ under 2, or under 5 if that zero is sharp. The strongest peak of energy loss can lie far higher. Over 8 eV ε₁ often grazes zero, so the plasmon can be many eV wide, and another zero could have counted. Its energy hasn't been tested against measurement."], "caution": "The crystal's structure or ground state is in some doubt; see the notes after the results.", "values": {"unscreened_plasma_energy_of_free_electrons_eV": 4.39, "lowest_plasmon_eV": 15.1, "interband_onset_eV": null, "reflectance_percent": {"450 nm": 62, "550 nm": 62, "633 nm": 59, "650 nm": 57}, "permittivity_at_633_nm": {"ε1": 34, "ε2": 35}, "dip_in_reflectance": {"wavelength_nm": 410, "reflectance_percent": 48}, "interband_ε2": {"0.5 eV": 11, "0.75 eV": 10, "1 eV": 5.6, "1.25 eV": 5.1, "1.5 eV": 6.9, "2 eV": 40, "3 eV": 15, "5 eV": 3.9}, "colour_CIELAB": {"L*": 83, "a*": -2, "b*": 1, "C*": 2}, "sunlight_absorbed_by_an_opaque_piece_percent": 47, "daylight_through_a_10_nm_film_percent": 10, "absorption_of_a_small_sphere_in_water_um2_per_um3": {"400 to 700 nm": 9.1, "700 to 1350 nm": 4.3}, "mean_interband_ε2_from_800_to_2500_nm": 7.5}, "structure": {"cell": {"a": 3.96}, "sites": [["Pb", "1a", 0, 0, 0], ["Te", "1b", 0.5, 0.5, 0.5]], "relaxed_in": "r²SCAN+rVV10", "starting_structure": "a calculated one from the Materials Project"}, "ground_state": {"method": "r²SCAN+rVV10", "program": "dft", "energy_above_hull_meV_per_atom": 253, "magnetic_order": "none"}, "notes_on_the_results": {"notes": ["The mean ε₁ first rises through zero at 0.99 eV, but with an ε₂ of 7.7 that is too damped to count as a plasmon. The lowest zero that is sharp, or has little loss, is the plasmon at 15.10 eV.", "Up to 8 eV, the mean ε₂ of the transitions between bands has local peaks of 12 at 0.6 eV, 43 at 2.1 eV, 26 at 3.3 eV and 6.0 at 6.0 eV. It is already over 1 at 0.3 eV, the lowest energy that is looked at, so no onset is given. A clear window, in which it stays under 1 just above the plasmon, is looked for only where the plasmon lies under 5 eV.", "Between 0.5 and 5 eV, a small sphere of it in water absorbs with its most prominent peak at 0.96 eV, where its cross-section for each volume is 12 μm² per μm³ and ε is −1.5 + 8.2i. By 5 eV that cross-section has risen further, to 92. The sphere's plasmon needs ε₁ near −3.5 and a small ε₂.", "The remaining notes are on the crystal's structure and ground state.", "The crystal lies 253 meV per atom above another structure of this formula, a measured one (COD 9011358) in space group Fm-3m.", "Spin–orbit coupling takes the ground state's density of states at the Fermi level from 0.58 to 0.78 per eV per atom. So large a change may come from a sharp peak, and is then unreliable."]}, "run_times": {"this_property": ["r²SCAN+rVV10 single point with independent-particle optics (2 atoms, 11×11×11 k-mesh, 18 empty bands): 35 s on 4 vCPUs (AMD EPYC)."]}}